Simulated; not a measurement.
{"formula": "GaAl3N4", "space_group": "Cm", "property": "point defect", "of": {"defect": "Ga on Al's site", "site": ["Al", "2a", 0.7503, 0, 0.0836]}, "method": {"name": "HSE06 supercell at one k-point, with the atoms held where r²SCAN left them after a search in PBEsol, and corrected for its size", "program": "VASP 6.6.1, with our DFT code for the band gap and the permittivities, and pydefect 0.10.1 for the correction", "known_error": "This sort of defect wasn't checked systematically, but donors' levels deeper than 0.1 eV were 0.3 eV from measured ones on average, and anion vacancies' 0.5 eV."}, "notes": ["VASP then ran HSE06 on one of the defect's structures and on the perfect cell, with the atoms held. Those are the states that were stable in r²SCAN or might become so, and the hybrid hasn't tested any other charge. The valence-band top is the perfect cell's highest level, moved by r²SCAN's step from its k-point to the true top, and the gap of 4.9 eV is HSE06's by our DFT code.", "An electron that might trap itself beside it wasn't sought. Only the nearest neighbours are listed, so longer bonds may be left out.", "The remaining notes are on the crystal's structure and ground state.", "The gap in r²SCAN is typically 20 to 30% too narrow, by our tests."], "caution": "Some of these results are doubtful; see the notes after them.", "structure": {"cell": {"a": 11.437, "b": 3.125, "c": 5.41, "beta": 118.23}, "sites": [["Ga", "2a", 0, 0, 0], ["Al", "2a", 0.2479, 0, 0.5825], ["Al", "2a", 0.4992, 0, 0.4999], ["Al", "2a", 0.7503, 0, 0.0836], ["N", "2a", 0.1937, 0, 0.1936], ["N", "2a", 0.4357, 0, 0.7633], ["N", "2a", 0.6886, 0, 0.6899], ["N", "2a", 0.9389, 0, 0.2791]], "relaxed_in": "r²SCAN", "starting_structure": "an ordered model of a disordered alloy, made by putting other elements into a structure from the Materials Project or the Crystallography Open Database and relaxing it with the learned potential PET-OMat"}, "values": {"host_band_gap_eV": 4.89, "stable_charges": [0], "transition_levels": []}, "ground_state": {"method": "r²SCAN", "program": "our DFT code", "energy_above_hull_meV_per_atom": 5, "magnetic_order": "none"}, "notes_on_the_results": {"notes": ["Charges from +2 to −2 were calculated, in a supercell of 64 atoms whose images lie 9.7 Å apart. There, at one mean-value k-point, away from Γ, VASP relaxed 18 defect structures with PBEsol, and then, with r²SCAN, the best at each charge that the defect held. A relaxation stops, often at its first step in the second functional, once it is predicted to gain under 4 meV more in the first or 8 meV in the second, and that gain is counted. One that runs out of steps may have up to 50 meV left. The size correction (after Kumagai and Oba) uses a static permittivity of 8.1 to 9.4 by axis. Of three sites it is on the one that is lowest at a charge of 0, by 0.00 and 0.03 eV in PBEsol. Its other charges were started only there, and on another site its levels may differ.", "The defect is neutral at every Fermi level, with no level found in the gap. No positive state was found to be stable in the gap. No negative state was found to be stable in the gap.", "Counting from the valence-band top, the study from r²SCAN's energies, in the same gap, has no level in the gap.", "At a charge of 0, it has 4 N at 1.95 Å, where Al had 4 N at 1.90 Å.", "HSE06 often makes so wide a gap too narrow, by a few tenths of an eV or, in the widest, by over 2 eV, so levels may lie further from one edge or both than is given, and one just inside the true gap may be missed.", "Another form of this crystal is 3 meV per atom lower, so this one may be unstable to a distortion that this supercell can't hold."]}, "run_times": {"this_property": ["Our DFT code, r²SCAN single point (8 atoms, 120 k-points): 4 s on 4 vCPUs (Intel Xeon 6975P-C).", "Our DFT code, HSE06 single point (8 atoms, 72 k-points): 10 s on 16 vCPUs (AMD EPYC).", "Our DFT code, r²SCAN single point with band energies (8 atoms, 243 k-points, bands at 4 k-points): 7 s on 4 vCPUs (AMD EPYC 9R45).", "Our DFT code, r²SCAN DFPT Γ-point phonons, permittivity and Born charges with their ground state (8 atoms, 120 k-points, further k-points of its own for the field's response): 43 s on 4 vCPUs (Intel Xeon Platinum 8488C).", "pydefect, finite-size charge corrections, 18 runs: 2 to 3 s each on 4 vCPUs, summing to 37 s.", "Its runs, timed or not, include those on the perfect crystal, and the semilocal search for the defect's structures."]}}